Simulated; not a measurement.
{"formula": "Mg2RhGa6", "space_group": "P-3m1", "property": "Bader charges", "method": {"name": "r²SCAN, with Bader's analysis of the density", "program": "our DFT code", "known_error": "In our tests on over 100 crystals, our DFT code's and VASP's mean charges of an element differed by 0.01 e in the median, and by about 0.3 e at most, in perchlorates, where our DFT code's match a calculation with all the electrons."}, "notes": ["A Bader charge is not an oxidation state: in a salt it's usually smaller, and in an alloy it also counts how the atoms share the space.", "Our own script averages the atoms' charges, and gives any maximum of the density on a bond between two like atoms of a non-metal or metalloid to those atoms.", "Electrons between the atoms, as in an electride, count as an atom's unless the density has a maximum there."], "values": {"mean_charges_e": {"Mg": 1.59, "Rh": -1.57, "Ga": -0.27}, "mean_basin_volumes_Å3": {"Mg": 6.8, "Rh": 25.7, "Ga": 19.1}}, "structure": {"cell": {"a": 5.333, "c": 6.257}, "sites": [["Mg", "2d", "1/3", "2/3", 0.0779], ["Rh", "1a", 0, 0, 0], ["Ga", "6i", 0.1692, 0.8308, 0.6722]], "relaxed_in": "r²SCAN", "starting_structure": "a calculated one from the Alexandria database"}, "ground_state": {"method": "r²SCAN", "program": "our DFT code", "energy_above_hull_meV_per_atom": 61, "magnetic_order": "none"}, "run_times": {"this_property": ["Our DFT code, r²SCAN single point with Bader charges (9 atoms, 800 k-points): 15 s on 4 vCPUs (AMD EPYC)."]}}